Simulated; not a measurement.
{"material": "amorphous SiO₂/largely crystalline HfO₂ with an oxide layer of Gd, at 3.6×10¹⁴ cations/cm²", "family": "thinner and thicker dipole layers between amorphous silica and largely crystalline hafnia", "design": {"dopant": "Gd", "codopant": null, "share": 50, "cations": 4}, "added_cations_1e14_per_cm2": {"Gd": 3.63}, "method": "Learned potentials made this structure. NEP89 quenched the two films, and PET-MAD relaxed them, and then, with every mass set to 25 u, melted the middle of the stack at 5000 K, held it at 3200 K for 4.5 ps, cooled it to 1400 K in 9 ps and then to 100 K, and relaxed it. r²SCAN in VASP at 420 eV (PAW, Γ point, dipole correction) then relaxed it for up to 12 steps, towards 0.12 eV/Å. Atoms tagged 0 stayed where the potentials put them, and those tagged 2 moved as one body. A threshold shift is the vacuum step of a blank, which is the same stack with a layer of HfO₂, less this stack's. The learned potential is poor for open 4f shells, so it melted Y in place of Gd, and only the DFT relaxation tells the two apart. There Gd is trivalent, with its 4f electrons held in the core, so their levels are left out of the gap. Our DFT code has no PAW file of Eu, Gd or Yb with 4f in the core, so VASP calculated these cells. The undoped ones are our DFT code's. The blank's layer has as many cations as this one. What HSE06 adds to the blank is taken from a blank with eight. No cell was tested for whether bonds still join the silica to the hafnia.", "check_against_measurements": "At this dose the method failed its check. With La, Al and Y, mean shifts from the blank were 0.165 V off, where predicting no shift gives 0.166, though the three came out in the measured order. From the stack with no layer, which wasn't the check's zero, they were 0.05 V off. The measured values were interpolated or scaled from other doses, and the other elements and quantities are unchecked at this one. Measured with Gd alone, in other stacks: about −0.35 V from a cap of unknown dose, though +0.11 V without the gate's silicon overlayer (Caraveo-Frescas et al., Applied Physics Letters, 2012).", "limits": "There is no silicon channel, gate metal or fixed charge, and the layer was put at the interface by hand. The potentials have no explicit long-range electrostatics. PET-MAD's energies favour large dipoles more than r²SCAN's do, so it probably exaggerates differences between layers. The slab's free faces can set its gap. The melt's height is fixed by an assumed volume for each oxide, which the added thickness mostly repeats.", "note": "This is one small glass. Its step scatters from glass to glass by 0.6 to 1.2 V, depending on the layer, so only the mean of many is a prediction. A state's shares are of its weight inside VASP's PAW spheres, and another division would give other shares.", "zero_of_the_shifts": "The blank only adds HfO₂ to HfO₂, which should shift nothing, yet its vacuum step lies 0.21 ± 0.05 V from that of the stack with no layer, for an unknown cause. So the zero of these shifts is unsure by about that much, and those from the blank were mostly more negative than the measured ones.", "threshold_shift_of_all_cells_V": {"mean": -0.266, "standard_error": 0.08, "cells": 127, "mean_from_the_stack_with_no_layer": -0.051}, "r2SCAN": {"vacuum_step_hafnia_less_silica_eV": -1.329, "slab_gap_eV": 4.287, "highest_filled_state_shares": {"O": 0.95, "Si": 0.0, "Hf": 0.01, "Gd": 0.03}, "lowest_empty_state_shares": {"O": 0.14, "Si": 0.0, "Hf": 0.86, "Gd": 0.0}, "threshold_shift_V": -0.082, "largest_force_left_eV_per_angstrom": 0.095, "dopants": {"Gd": {"effective_coordination_number": 4.9, "oxygen_bond_angstrom": 2.272, "share_of_its_oxygens_on_Si": 0.67, "share_of_its_oxygens_on_Hf": 0.56}}, "Si_O_Si_bridges": 39, "oxygens_on_one_Si": 18, "O_O_bonds": 0}, "structure_from_the_learned_potentials": {"cell_angstrom": [10.5, 10.5, 28.0], "elements": "O Si O Si O O Si Si O Si O Si O O O O Si O O O O Si Si O O O Si O O O O O Si O O O O Si O O O O Si O O Si Si Si O O O Si O O Si O O O O O O Si Si O O O O O Si Si Si Si O Hf O O Hf O O O Hf Hf O O O Hf O Hf O Hf O O Hf O O O O Hf O O O O O Hf Hf O O Hf Hf O O Hf Hf O Hf O O Hf O O O O O O O O Hf O Hf O Hf O O O O O O Hf O O O Hf Hf Hf Gd Gd Gd O O O O O O Gd", "tags": "0011100001111100010101111001100101010111011010111111001101100000000000111122222221121211112122221211111121212222222221211112222111221212111121111111111111", "positions_angstrom": [[10.264, 2.8, 5.422], [2.263, 7.018, 6.966], [0.935, 4.271, 10.973], [7.027, 10.269, 12.08], [4.07, 8.215, 10.693], [3.798, 2.827, 8.211], [10.419, 5.594, 7.461], [8.931, 3.667, 5.93], [3.517, 6.931, 5.963], [2.462, 4.478, 11.318], [5.869, 2.078, 9.738], [4.228, 2.376, 9.696], [8.076, 4.352, 11.585], [5.002, 8.622, 13.982], [2.628, 7.058, 8.546], [5.298, 7.05, 7.787], [6.586, 6.3, 8.379], [7.553, 8.928, 12.795], [7.691, 7.498, 8.444], [8.748, 6.625, 10.681], [1.378, 5.684, 6.783], [8.531, 8.653, 14.071], [4.611, 10.14, 13.788], [9.236, 2.293, 9.904], [0.239, 0.362, 10.915], [4.754, 1.205, 6.27], [3.985, 2.627, 6.606], [6.583, 10.047, 10.561], [8.603, 10.023, 14.965], [5.816, 10.239, 8.24], [1.142, 0.468, 6.052], [2.65, 4.368, 12.913], [9.658, 3.0, 8.492], [2.998, 10.29, 13.531], [2.437, 2.69, 6.058], [10.014, 2.794, 15.575], [10.167, 6.987, 8.238], [7.398, 5.722, 11.18], [3.542, 3.419, 10.688], [5.689, 0.356, 12.778], [7.506, 3.908, 5.144], [1.455, 8.415, 10.57], [5.574, 0.433, 9.67], [3.308, 9.922, 7.362], [9.986, 2.424, 12.575], [5.055, 7.336, 6.2], [0.485, 9.574, 9.919], [9.042, 7.497, 9.318], [6.384, 5.737, 9.89], [8.331, 0.785, 12.107], [9.485, 8.97, 9.775], [9.778, 4.431, 15.488], [1.452, 8.335, 6.458], [1.031, 9.946, 8.458], [2.786, 7.49, 10.105], [3.96, 0.747, 9.969], [5.306, 8.948, 5.976], [2.904, 6.031, 10.921], [6.606, 6.317, 12.476], [5.923, 6.235, 5.334], [10.247, 4.506, 8.644], [1.723, 9.815, 7.037], [6.281, 4.722, 5.905], [6.855, 5.044, 7.395], [4.933, 3.802, 5.977], [8.547, 2.899, 7.313], [9.44, 5.187, 6.24], [0.447, 2.175, 7.907], [0.943, 2.064, 6.337], [4.836, 10.209, 6.934], [6.085, 1.311, 15.788], [9.608, 1.499, 11.269], [0.544, 5.012, 14.632], [2.385, 1.541, 18.794], [0.751, 6.437, 22.793], [0.746, 8.878, 22.854], [9.5, 2.491, 22.431], [2.497, 6.486, 20.834], [4.246, 6.436, 22.791], [2.498, 1.238, 20.85], [2.497, 7.732, 22.423], [2.617, 5.402, 14.615], [9.52, 5.19, 16.891], [9.497, 9.211, 21.041], [9.96, 8.188, 13.494], [6.0, 2.49, 22.432], [3.458, 3.15, 18.457], [6.194, 1.155, 18.707], [7.096, 7.805, 17.998], [1.325, 8.907, 13.823], [5.994, 6.49, 20.833], [0.715, 5.5, 19.145], [0.75, 5.073, 21.316], [2.498, 3.956, 21.034], [7.748, 8.879, 22.856], [0.748, 3.635, 22.85], [7.756, 2.422, 18.677], [9.498, 7.734, 22.424], [9.627, 0.159, 17.231], [4.279, 0.45, 19.169], [2.186, 8.162, 18.349], [4.297, 5.58, 19.104], [2.834, 5.644, 16.765], [0.925, 9.432, 17.495], [4.248, 10.325, 21.332], [0.783, 0.018, 19.267], [9.5, 6.486, 20.837], [9.484, 6.254, 18.536], [7.749, 10.326, 21.334], [5.999, 3.961, 21.037], [7.749, 1.193, 22.809], [2.498, 2.488, 22.432], [0.748, 10.325, 21.333], [9.502, 3.956, 21.032], [7.751, 5.073, 21.313], [0.751, 1.191, 22.809], [4.246, 8.877, 22.852], [9.506, 1.494, 18.774], [4.249, 1.191, 22.807], [7.722, 10.345, 19.131], [4.607, 5.703, 14.413], [7.807, 5.313, 19.199], [0.628, 2.566, 18.692], [5.999, 9.215, 21.044], [7.752, 3.636, 22.847], [5.998, 1.242, 20.85], [5.997, 7.733, 22.423], [0.515, 0.444, 14.196], [8.121, 9.265, 17.034], [7.871, 7.749, 15.273], [4.248, 5.072, 21.315], [2.497, 9.211, 21.041], [2.376, 7.189, 13.576], [9.499, 1.237, 20.851], [1.347, 8.726, 15.692], [7.746, 6.438, 22.787], [2.117, 0.606, 17.002], [2.463, 6.315, 18.631], [9.766, 8.09, 17.781], [5.535, 2.36, 16.913], [4.247, 3.634, 22.848], [9.256, 1.429, 14.339], [4.24, 4.064, 16.966], [6.181, 6.252, 18.644], [9.972, 4.679, 12.454], [2.328, 1.426, 15.028], [6.732, 5.882, 14.803], [4.714, 0.729, 15.06], [3.145, 3.41, 15.44], [5.93, 5.292, 16.901], [7.27, 1.812, 14.853], [6.549, 0.108, 16.832], [8.537, 4.681, 14.458], [4.488, 7.091, 12.539]]}, "structure_after_r2SCAN": {"cell_angstrom": [10.5, 10.5, 28.0], "elements": "O Si O Si O O Si Si O Si O Si O O O O Si O O O O Si Si O O O Si O O O O O Si O O O O Si O O O O Si O O Si Si Si O O O Si O O Si O O O O O O Si Si O O O O O Si Si Si Si O Hf O O Hf O O O Hf Hf O O O Hf O Hf O Hf O O Hf O O O O Hf O O O O O Hf Hf O O Hf Hf O O Hf Hf O Hf O O Hf O O O O O O O O Hf O Hf O Hf O O O O O O Hf O O O Hf Hf Hf Gd Gd Gd O O O O O O Gd", "tags": "0011100001111100010101111001100101010111011010111111001101100000000000111122222221121211112122221211111121212222222221211112222111221212111121111111111111", "positions_angstrom": [[10.264, 2.8, 5.422], [2.263, 7.018, 6.966], [1.24, 4.292, 10.858], [7.291, 10.372, 12.015], [4.216, 8.333, 10.56], [3.798, 2.827, 8.211], [10.419, 5.594, 7.461], [8.931, 3.667, 5.93], [3.517, 6.931, 5.963], [2.744, 4.568, 11.276], [6.071, 2.193, 9.47], [4.44, 2.489, 9.649], [8.256, 4.322, 11.519], [5.339, 8.732, 13.992], [2.628, 7.058, 8.546], [5.298, 7.05, 7.787], [6.586, 6.3, 8.379], [7.82, 9.001, 12.673], [7.691, 7.498, 8.444], [8.87, 6.592, 10.625], [1.378, 5.684, 6.783], [8.855, 8.769, 13.923], [4.917, 10.24, 13.781], [9.298, 2.289, 9.901], [0.385, 0.393, 10.891], [4.754, 1.205, 6.27], [3.985, 2.627, 6.606], [6.889, 10.255, 10.47], [8.914, 10.139, 14.82], [5.816, 10.239, 8.24], [1.142, 0.468, 6.052], [2.908, 4.448, 12.87], [9.658, 3.0, 8.492], [3.309, 10.366, 13.502], [2.437, 2.69, 6.058], [10.43, 2.908, 15.446], [10.167, 6.987, 8.238], [7.544, 5.678, 11.135], [3.908, 3.604, 10.651], [5.946, 0.426, 12.705], [7.506, 3.908, 5.144], [1.573, 8.455, 10.579], [5.776, 0.553, 9.617], [3.308, 9.922, 7.362], [10.264, 2.54, 12.491], [5.055, 7.336, 6.2], [0.555, 9.575, 9.934], [9.065, 7.528, 9.296], [6.457, 5.73, 9.9], [8.577, 0.891, 12.147], [9.551, 8.968, 9.814], [10.15, 4.542, 15.37], [1.452, 8.335, 6.458], [1.031, 9.946, 8.458], [2.915, 7.561, 10.067], [4.215, 0.896, 10.098], [5.306, 8.948, 5.976], [3.111, 6.142, 10.913], [6.86, 6.357, 12.436], [5.923, 6.235, 5.334], [10.247, 4.506, 8.644], [1.723, 9.815, 7.037], [6.281, 4.722, 5.905], [6.855, 5.044, 7.395], [4.933, 3.802, 5.977], [8.547, 2.899, 7.313], [9.44, 5.187, 6.24], [0.447, 2.175, 7.907], [0.943, 2.064, 6.337], [4.836, 10.209, 6.934], [6.439, 1.449, 15.693], [9.811, 1.574, 11.25], [0.879, 5.165, 14.508], [2.825, 1.632, 18.637], [1.215, 6.611, 22.64], [1.21, 9.052, 22.701], [9.965, 2.664, 22.278], [2.961, 6.66, 20.681], [4.711, 6.609, 22.638], [2.962, 1.412, 20.697], [2.961, 7.906, 22.27], [2.949, 5.524, 14.552], [9.929, 5.308, 16.777], [9.962, 9.385, 20.888], [10.268, 8.319, 13.3], [6.464, 2.664, 22.279], [3.874, 3.265, 18.368], [6.648, 1.307, 18.581], [7.277, 8.042, 17.763], [1.619, 9.023, 13.706], [6.459, 6.664, 20.68], [1.182, 5.628, 19.015], [1.214, 5.247, 21.163], [2.962, 4.13, 20.882], [8.213, 9.052, 22.703], [1.213, 3.809, 22.697], [8.212, 2.554, 18.525], [9.962, 7.908, 22.271], [10.016, 0.287, 17.062], [4.735, 0.584, 19.039], [2.543, 8.293, 18.19], [4.733, 5.728, 18.976], [3.22, 5.776, 16.671], [1.277, 9.557, 17.357], [4.712, 10.499, 21.179], [1.204, 0.149, 19.123], [9.965, 6.66, 20.684], [9.958, 6.375, 18.411], [8.214, 10.5, 21.181], [6.464, 4.135, 20.884], [8.214, 1.367, 22.656], [2.963, 2.662, 22.279], [1.212, 10.499, 21.18], [9.966, 4.13, 20.88], [8.216, 5.246, 21.16], [1.216, 1.365, 22.656], [4.71, 9.051, 22.699], [9.948, 1.612, 18.62], [4.714, 1.365, 22.654], [8.171, 10.506, 19.009], [4.906, 5.812, 14.32], [8.253, 5.557, 19.056], [1.081, 2.657, 18.509], [6.464, 9.389, 20.892], [8.216, 3.809, 22.694], [6.463, 1.416, 20.697], [6.462, 7.907, 22.27], [0.802, 0.532, 14.046], [8.49, 9.378, 16.871], [8.268, 7.853, 15.148], [4.712, 5.246, 21.162], [2.961, 9.385, 20.888], [2.694, 7.318, 13.514], [9.963, 1.411, 20.698], [1.522, 8.803, 15.56], [8.211, 6.612, 22.634], [2.509, 0.678, 16.856], [2.901, 6.477, 18.517], [10.087, 8.226, 17.688], [5.928, 2.511, 16.818], [4.712, 3.808, 22.695], [9.578, 1.548, 14.251], [4.622, 4.196, 16.883], [6.59, 6.434, 18.504], [10.22, 4.827, 12.293], [2.592, 1.612, 14.898], [7.06, 5.994, 14.739], [5.052, 0.87, 15.001], [3.512, 3.561, 15.377], [6.317, 5.397, 16.819], [7.611, 1.949, 14.74], [6.96, 0.263, 16.72], [8.881, 4.76, 14.363], [4.777, 7.253, 12.453]]}, "run_times": ["melt and quench of 2 cells with the learned potential PET-MAD, 64 runs (154 atoms): 1,945 to 4,539 s each on 4 vCPUs (AMD EPYC, Intel Xeon).", "r²SCAN relaxation in VASP, 128 runs (154 atoms): 628 to 22,147 s each on 16 vCPUs (AMD EPYC, Intel Xeon).", "HSE06 single point in VASP, 4 runs (154 atoms): 990 to 1,889 s each on 16 vCPUs (AMD EPYC)."]}